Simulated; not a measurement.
{"formula": "GdCd4O(BO3)3", "space_group": "Cm", "property": "Bader charges", "method": {"name": "r²SCAN, with Bader's analysis of the density", "program": "our DFT code", "known_error": "In our tests on over 100 crystals, our DFT code's and VASP's mean charges of an element differed by 0.01 e in the median, and by about 0.3 e at most, in perchlorates, where our DFT code's match a calculation with all the electrons."}, "notes": ["Sites are numbered by element in the order of the structure's list, and are given only where an element's atoms differ by 0.05 e or more.", "A Bader charge is not an oxidation state: in a salt it's usually smaller, and in an alloy it also counts how the atoms share the space.", "Our own script averages the atoms' charges, and gives any maximum of the density on a bond between two like atoms of a non-metal or metalloid to those atoms.", "The remaining notes are on the crystal's structure and ground state.", "The gap in r²SCAN is typically 20 to 30% too narrow, by our tests.", "r²SCAN can choose the wrong magnetic order, or give one to a crystal that really has none."], "values": {"mean_charges_e": {"Gd": 2.2, "Cd": 1.37, "B": 2.4, "O": -1.49}, "charges_of_unlike_sites_e": {"O1": -1.56, "O2": -1.33, "O3": -1.5, "O4": -1.51, "O5": -1.48, "O6": -1.51}, "mean_basin_volumes_Å3": {"Gd": 14.7, "Cd": 14.3, "B": 1.6, "O": 14.0}}, "structure": {"cell": {"a": 7.934, "b": 15.711, "c": 3.528, "beta": 100.12}, "sites": [["Gd", "2a", 0.0018, 0, -0.0058], ["Cd", "4b", 0.1435, 0.3874, 0.336], ["Cd", "4b", 0.2677, 0.1842, 0.6394], ["B", "2a", 0.3752, 0, 0.7082], ["B", "4b", 0.4579, 0.3036, 0.091], ["O", "2a", 0.2011, 0, 0.5849], ["O", "2a", 0.8224, 0, 0.4209], ["O", "4b", 0.0968, 0.1435, 0.0736], ["O", "4b", 0.298, 0.3255, 0.8963], ["O", "4b", 0.4614, 0.0764, 0.7691], ["O", "4b", 0.4797, 0.232, 0.3158]], "relaxed_in": "r²SCAN", "starting_structure": "a measured one from the Crystallography Open Database"}, "ground_state": {"method": "r²SCAN", "program": "our DFT code", "energy_above_hull_meV_per_atom": 6, "magnetic_order": "antiferromagnetic"}, "run_times": {"this_property": ["Our DFT code, r²SCAN single point with Bader charges (36 atoms, 96 k-points, spin-polarised): 83 s on 16 vCPUs (AMD EPYC)."]}}